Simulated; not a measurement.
{"formula": "BaAl2Si2O8", "space_group": "P-3", "property": "electric field gradients and quadrupole couplings", "method": {"name": "r²SCAN", "program": "dft", "known_error": "In our tests on 74 crystals, 83 quadrupole couplings of various elements lay typically 10% from the measured ones, and within 25% four times in five, though small ones can be far off."}, "notes": ["The gradients are for atoms at rest. Vzz is the tensor's principal value of largest size. A coupling is the size of eQVzz/h, for the isotope's tabulated quadrupole moment Q (Stone, IAEA, INDC(NDS)-0833, 2021). A site's number counts its element's sites in the structure's order.", "The remaining notes are on the crystal's structure and ground state.", "The gap in r²SCAN is typically 20 to 30% too narrow, by our tests."], "values": {"sites": {"Ba": {"Vzz_1e21_V_per_m2": 2.28, "asymmetry": 0.0, "isotope": "137Ba", "quadrupole_coupling_size_MHz": 13.0, "highest_NQR_line_MHz": 6.49}, "Al": {"Vzz_1e21_V_per_m2": -0.85, "asymmetry": 0.0, "Vzz_axis": "along c (towards a neighbouring O)", "isotope": "27Al", "quadrupole_coupling_size_MHz": 3.02, "highest_NQR_line_MHz": 0.906}, "Si": {"Vzz_1e21_V_per_m2": -0.95, "asymmetry": 0.0}, "O1": {"Vzz_1e21_V_per_m2": 7.25, "asymmetry": 0.0, "isotope": "17O", "quadrupole_coupling_size_MHz": 4.49, "highest_NQR_line_MHz": 1.35}, "O2": {"Vzz_1e21_V_per_m2": 5.14, "asymmetry": 0.36, "isotope": "17O", "quadrupole_coupling_size_MHz": 3.18, "highest_NQR_line_MHz": 0.931}}}, "structure": {"cell": {"a": 5.299, "c": 7.822}, "sites": [["Ba", "1a", 0, 0, 0], ["Al", "2d", "1/3", "2/3", 0.2951], ["Si", "2d", "1/3", "2/3", 0.7158], ["O", "2d", "1/3", "2/3", 0.5128], ["O", "6g", 0.0112, 0.4387, 0.7925]], "relaxed_in": "r²SCAN", "starting_structure": "a calculated one from the Materials Project"}, "ground_state": {"method": "r²SCAN", "program": "dft", "energy_above_hull_meV_per_atom": 0, "magnetic_order": "none"}, "notes_on_the_results": {"notes": ["By Löwdin's projections, Al's p orbital along the axis of Vzz holds 0.39 electrons, and the two across it 0.38 each on average. These counts move charge from anions to cations, so they compare only between sites with like neighbours, and to about 0.03 electron. So small an imbalance says little about the gradient."]}, "run_times": {"this_property": ["r²SCAN single point with electric field gradients (13 atoms, 192 k-points): 5 s on 4 vCPUs (AMD EPYC).", "r²SCAN single point (13 atoms, 192 k-points): 14 s on 4 vCPUs (Intel Xeon).", "Together these used 76 vCPU-seconds."]}}